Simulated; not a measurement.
{"formula": "Sc2FePd", "space_group": "P4/mmm", "property": "magnetocrystalline anisotropy and orbital moments", "method": {"name": "r²SCAN with spin–orbit coupling, in the projected form, by second variation, summed by tetrahedra", "program": "dft", "known_error": "On 20 ferromagnetic metals in our tests, given their measured structures and orders, it had the measured easy direction for 16 and the anisotropy constant within a factor of two for 10, but another order can reverse its sign. r²SCAN has no unique form for spins that can tilt. On 60 random magnets with small cells, in the DFT code but with smearing, older PAW data and coarser k-meshes, the spin–orbit part in its multicollinear form, which we trust less, differed from the projected form's by a median of 21%, and had the other sign for 6. In the projected form, second variation came within 10% of self-consistent runs for 56 of the 58 of those that had both."}, "notes": ["The anisotropy is for 0 K, and includes the dipolar energy. We haven't tested the orbital moments against measurements.", "The remaining notes are on the crystal's structure and ground state.", "r²SCAN puts the magnetic metals Cr, Fe and Co too low in energy beside many of their compounds, so one that has been made can seem unstable, most of all where that element is among its competing phases.", "r²SCAN can give a metal moments that are too large, or that the real one lacks, and can choose the wrong order."], "values": {"anisotropy_constant_MJ_per_m3": -0.9, "anisotropy_energy_meV_per_magnetic_atom": -0.38, "easy_plane_at_right_angles_to": "c", "direction_is_clear_of_the_k_point_error": true, "spin_magnetisation_T": 0.2, "orbital_moments_μB": {"spins along c": {"Sc": -0.003, "Fe": 0.051, "Pd": -0.001}, "spins along a": {"Sc": -0.002, "Fe": 0.057, "Pd": 0.007}}}, "structure": {"cell": {"a": 3.227, "c": 6.557}, "sites": [["Sc", "2g", 0, 0, 0.2399], ["Fe", "1c", 0.5, 0.5, 0], ["Pd", "1d", 0.5, 0.5, 0.5]], "relaxed_in": "r²SCAN", "starting_structure": "a calculated one from the Alexandria database"}, "ground_state": {"method": "r²SCAN", "program": "dft", "energy_above_hull_meV_per_atom": 100, "magnetic_order": "ferromagnetic"}, "notes_on_the_results": {"notes": ["Spin–orbit coupling is added to the collinear state by second variation. In r²SCAN the spin moments within atomic spheres are Sc −0.30, Fe 2.31 μB. The magnetic atoms are taken to be those of Fe.", "The spins lie in the plane at right angles to c. Along c they cost 0.383 meV per magnetic atom more, so K = −0.90 MJ/m³, to within about 0.04 from the k-points and how they are summed.", "In meV per magnetic atom, the energy along a less that along c is made of −0.357 from spin–orbit coupling in second variation with smearing, −0.005 from removing the smearing and −0.022 from the dipolar fields between the atoms (without a sample's shape). Half the change in each element's spin–orbit energy is Sc +0.015, Fe −0.257, Pd −0.105. That splits what two elements cause together equally between them, and would add up to the first part if second order were exact.", "Orbital moments are means over a site's atoms, projected on orthogonalised (Löwdin) atomic orbitals, in second variation, and positive where parallel to the atom's spin.", "The anisotropy field 2|K|/M would be 11.4 T, but no field, magnetic hardness or energy product is given as a value where μ₀M is under 0.2 T.", "The dipolar part is summed over the spin density of the run without spin–orbit coupling. It leaves out each atom's field on itself, taking an atom to be all the points that lie nearest to it. With touching spheres as the atoms, it would be −0.021 meV per magnetic atom, in place of −0.022.", "In its projected form, r²SCAN sees the spin density only along the direction that is being tested, so a tilt of the spins away from that direction has no exchange field.", "The finest k-mesh has 4,096 points. The directions' energies are summed on it by tetrahedra, which have no smearing but converge more slowly with the k-mesh. The density, the spin and orbital moments and the elements' shares have a Gaussian smearing of 0.1 eV. The PAW data and the cutoff, of 561 eV, are the defaults of the DFT code."]}, "run_times": {"this_property": ["r²SCAN single point (4 atoms, 512 k-points, spin-polarised): 21 s on 4 vCPUs (Intel Xeon).", "NumPy and SciPy, dipolar sum over the spin density: 2 s on 4 vCPUs (Intel Xeon).", "r²SCAN single point with force-theorem magnetic anisotropy, continued from the converged state (4 atoms, 512 k-points, 4,096-point k-mesh for the non-self-consistent bands, spin-polarised): 85 s on 4 vCPUs (Intel Xeon).", "Together these used 7.2 vCPU-minutes."]}}